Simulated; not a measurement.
{"formula": "FeZrCl6", "space_group": "C2/c", "property": "effective masses", "method": {"name": "r²SCAN+U+rVV10 without spin–orbit coupling or phonons, as the bare bands' conductivity masses, averaged over each edge's carriers at 300 K", "program": "The DFT code and BoltzTraP2 26.3.1"}, "notes": ["The layers lie in the ab plane.", "A carrier's mass is the harmonic mean over directions.", "The distance to the next band is the least at one k-point, among the states within 0.1 eV of the edge.", "The moments are held in their order, which a real crystal may have lost at 300 K. Another order, even of nearly the same energy, can halve or double a heavy mass.", "Values are capped at 50 mₑ. A heavier mass is only rough, and the interpolation's noise can make it far too light.", "These masses can depend strongly on the U, and with the same U two codes differed by a quarter in one of our tests. Real carriers in such a crystal may hop as small polarons, which are left out.", "Coordinates of k are in the reciprocal axes of the conventional cell.", "The remaining notes are on the crystal's structure and ground state.", "The crystal's structure is within 0.1 Å of space group P-31c.", "In our tests on five chlorides and bromides, the gap in r²SCAN with a U was up to 1.5 eV too narrow.", "r²SCAN+U+rVV10 can choose the wrong magnetic order, or give one to a crystal that really has none.", "With a U, an order of the d orbitals can distort a crystal far more than it really does."], "caution": "Some of these results are doubtful; see the notes after them.", "values": {"electron_mass_mₑ": 10, "electron_masses_by_direction_mₑ": {"along a": 6.4, "along b": 8.6, "along c": "over 50"}, "electron_mass_within_layers_mₑ": 7.3, "electron_density_of_states_mass_mₑ": 13, "effective_density_of_conduction_states_at_300_K_per_cm3": 1.2e+21, "conduction_bottom_at": "near k = (0.59, 0, 0.21)", "distance_to_the_next_conduction_band_of_its_spin_eV": 0.01, "hole_mass_mₑ": 23, "hole_masses_by_direction_mₑ": {"along a": 8.6, "along b": "over 50", "along c": "over 50"}, "hole_mass_within_layers_mₑ": 16, "hole_density_of_states_mass_mₑ": 14, "effective_density_of_valence_states_at_300_K_per_cm3": 1.4e+21, "valence_top_at": "near k = (0.43, 0, −0.26)", "distance_to_the_next_valence_band_of_its_spin_eV": 0.7}, "structure": {"cell": {"a": 6.286, "b": 10.877, "c": 11.71, "beta": 90.19}, "sites": [["Fe", "4e", 0, 0.0005, 0.25], ["Zr", "4e", 0, 0.3366, 0.25], ["Cl", "8f", 0.1466, 0.1677, 0.3698], ["Cl", "8f", 0.1738, 0.49, 0.3731], ["Cl", "8f", 0.175, 0.1577, 0.8698]], "relaxed_in": "r²SCAN+U+rVV10 (U = 2.5 eV on Fe)", "starting_structure": "a measured one from the Crystallography Open Database"}, "ground_state": {"method": "r²SCAN+U+rVV10", "program": "dft", "energy_above_hull_meV_per_atom": 0, "magnetic_order": "antiferromagnetic", "kind_of_order_is_decided_in_this_method": false}, "notes_on_the_results": {"notes": ["Electrons, whose edge lies at a point near k = (0.59, 0, 0.21): 6.40 mₑ along a, 8.60 along b and 59 along c, with a harmonic mean of 10.4. Within the layers the mass runs from 6.40 mₑ along a to 8.60 along b, with a harmonic mean of 7.34. Their density-of-states mass, with all bands and valleys, is 12.9 mₑ. At the edge's own wavevector, the next band of its spin lies 0.06 eV higher. Among the states within 0.1 eV of the edge, that vertical distance falls to about 0.01 eV.", "Holes, whose edge lies at a point near k = (0.43, 0, −0.26): 8.58 mₑ along a, 78 along b and 410 along c, with a harmonic mean of 22.8. Within the layers the mass runs from 8.58 mₑ along a to 78 along b, with a harmonic mean of 15.5, or 14.6 with the heavier counted as 50. Their density-of-states mass, with all bands and valleys, is 14.3 mₑ. At the edge's own wavevector, the next band of its spin lies 0.79 eV lower. Among the states within 0.1 eV of the edge, that vertical distance falls to about 0.70 eV.", "The remaining notes are on the crystal's structure and ground state.", "The crystal's relaxation began in space group P-31c with 16 atoms in the primitive cell, and didn't keep that symmetry.", "The magnetic order is undecided, since the lowest states are too close to rank with confidence.", "The gap depends on the order: in r²SCAN+U+rVV10 and on the same k-points, another state, with a net moment of 4.0 μB per formula unit, has a gap that is 0.06 eV narrower."], "on_the_method": {"known_error": "We have no test on magnets or on bands as narrow as its electrons' and holes', whose masses depend strongly on the functional and the U, and whose real carriers often hop as small polarons."}}, "run_times": {"this_property": ["r²SCAN+U+rVV10 single point with band energies, 5 runs (16 atoms, 108 k-points, spin-polarised): from 31 s (bands at 2 k-points) to 3.4 min (bands at 320 k-points) on 16 vCPUs, summing to 9.6 min.", "BoltzTraP2, band interpolation and Boltzmann transport (16 atoms, 14 bands, 275 irreducible k-points): 7 s on 4 vCPUs (AMD EPYC).", "Together these used 2.6 vCPU-hours."]}}